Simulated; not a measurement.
{"material": "amorphous SiO₂/largely crystalline HfO₂ with an oxide layer of 75% Gd and 25% Th", "family": "dipole layers between amorphous silica and largely crystalline hafnia", "design": {"dopant": "Gd", "codopant": "Th", "share": 25}, "added_cations_1e14_per_cm2": {"Gd": 5.44, "Th": 1.81}, "method": "Learned potentials made this structure. NEP89 quenched the two films, and PET-MAD relaxed them, and then, with every mass set to 25 u, melted the middle of the stack at 5000 K, held it at 3200 K for 4.5 ps, cooled it to 1400 K in 9 ps and then to 100 K, and relaxed it. r²SCAN in VASP at 420 eV (PAW, Γ point, dipole correction) then relaxed it for up to 12 steps, towards 0.12 eV/Å. Atoms tagged 0 stayed where the potentials put them, and those tagged 2 moved as one body. A threshold shift is the vacuum step of a blank, which is the same stack with a layer of HfO₂, less this stack's. The learned potential is poor for open 4f shells, so it melted Y in place of Gd, and only the DFT relaxation tells the two apart. There Gd is trivalent, with its 4f electrons held in the core, so their levels are left out of the gap. Our DFT code has no PAW file of Eu, Gd or Yb with 4f in the core, so VASP calculated these cells. The undoped ones are our DFT code's.", "check_against_measurements": "This method missed its check: for six elements, differences between mean shifts were 0.32 V off, where 0.25 was allowed and predicting no change gives 0.44. That supports a large change's direction, and not its size. The other quantities are unchecked. Measured with Gd alone, in other stacks: about −0.35 V from a cap of unknown dose, though +0.11 V without the gate's silicon overlayer (Caraveo-Frescas et al., Applied Physics Letters, 2012). No measured shift was compared for Th.", "limits": "There is no silicon channel, gate metal or fixed charge, and the layer was put at the interface by hand. The potentials have no explicit long-range electrostatics. PET-MAD's energies favour large dipoles more than r²SCAN's do, so it probably exaggerates differences between layers. The slab's free faces can set its gap. The melt's height is fixed by an assumed volume for each oxide, which the added thickness mostly repeats.", "note": "This is one small glass. Its step scatters from glass to glass by 0.6 to 1.2 V, depending on the layer, so only the mean of many is a prediction. A state's shares are of its weight inside VASP's PAW spheres, and another division would give other shares.", "zero_of_the_shifts": "The blank only adds HfO₂ to HfO₂, which should shift nothing, yet its vacuum step lies 0.26 ± 0.05 V from that of the stack with no layer, for an unknown cause. So the zero of these shifts is unsure by about that much, and those from the blank were mostly more negative than the measured ones.", "threshold_shift_of_all_cells_V": {"mean": -0.355, "standard_error": 0.073, "cells": 128, "mean_from_the_stack_with_no_layer": -0.09}, "r2SCAN": {"vacuum_step_hafnia_less_silica_eV": -1.514, "slab_gap_eV": 3.633, "highest_filled_state_shares": {"O": 0.95, "Si": 0.0, "Hf": 0.02, "Gd": 0.02, "Th": 0.01}, "lowest_empty_state_shares": {"O": 0.15, "Si": 0.0, "Hf": 0.85, "Gd": 0.0, "Th": 0.0}, "threshold_shift_V": -0.112, "largest_force_left_eV_per_angstrom": 0.32, "dopants": {"Gd": {"effective_coordination_number": 5.46, "oxygen_bond_angstrom": 2.31, "share_of_its_oxygens_on_Si": 0.5, "share_of_its_oxygens_on_Hf": 0.58}, "Th": {"effective_coordination_number": 4.62, "oxygen_bond_angstrom": 2.272, "share_of_its_oxygens_on_Si": 0.5, "share_of_its_oxygens_on_Hf": 0.25}}, "Si_O_Si_bridges": 40, "oxygens_on_one_Si": 16, "O_O_bonds": 0}, "structure_from_the_learned_potentials": {"cell_angstrom": [10.5, 10.5, 29.0], "elements": "O Si O O O O O O O O O O O Si Si Si O O Si Si O O O O Si Si O Si Si O Si O Si O O O O Si O Si Si O O O Si O O O O O Si O O O O O O O Si O Si O Si O O Si Si Si Si O O O O Hf O O O Hf O O O Hf O O Hf O O Hf Hf O O Hf O O O O Hf O O O O Hf Hf O Hf O Hf Hf O Hf O O O Hf O O Hf O O Hf O O O Hf Hf O Hf O O O O Hf Hf O O Hf O O O O O Hf O O Gd Th O O O Gd O O Th Gd O Gd O O Gd O O O O Gd O", "tags": "100110001110111100110010000011100110110001111101011010011110000111001100121121222111221122211111122121222221211212221121221121112212211221112221111111111111111111111", "positions_angstrom": [[9.045, 7.752, 12.688], [8.002, 7.991, 6.041], [7.133, 3.147, 7.412], [7.989, 6.459, 9.406], [10.369, 3.615, 10.14], [8.863, 3.274, 5.504], [6.727, 7.056, 5.654], [1.797, 2.548, 8.491], [1.083, 6.686, 10.6], [0.234, 1.066, 10.107], [3.217, 7.915, 9.74], [3.029, 1.208, 6.577], [2.802, 7.969, 12.668], [5.98, 2.604, 14.341], [9.268, 3.275, 17.788], [6.098, 7.918, 14.764], [7.755, 9.486, 5.379], [6.931, 1.698, 5.155], [4.68, 5.059, 11.329], [5.78, 9.37, 12.223], [6.109, 5.636, 7.787], [7.339, 0.576, 7.515], [6.956, 1.926, 9.9], [2.779, 5.827, 8.392], [5.842, 5.8, 6.2], [6.678, 1.872, 8.282], [9.803, 2.257, 7.96], [6.895, 0.259, 5.957], [4.514, 8.777, 9.392], [4.715, 7.296, 15.373], [9.56, 3.692, 11.531], [10.271, 7.116, 8.172], [10.006, 3.238, 6.641], [5.187, 3.557, 10.914], [1.687, 0.808, 12.298], [5.298, 10.439, 5.959], [8.686, 4.468, 14.795], [6.553, 2.768, 11.251], [10.113, 4.796, 7.087], [2.876, 5.554, 6.793], [8.895, 7.682, 8.83], [6.987, 1.831, 15.298], [7.887, 3.77, 11.445], [4.998, 9.428, 10.789], [8.787, 8.995, 11.651], [9.848, 10.135, 12.115], [8.03, 8.326, 7.625], [3.192, 5.364, 10.831], [1.516, 6.285, 6.208], [6.192, 4.213, 14.53], [0.228, 0.912, 11.719], [4.183, 9.732, 8.124], [6.358, 2.18, 12.75], [0.881, 2.665, 5.992], [4.234, 6.1, 6.069], [9.106, 8.675, 10.084], [6.006, 7.97, 13.108], [5.788, 5.955, 10.539], [2.479, 6.481, 9.854], [3.01, 3.944, 6.599], [10.464, 6.344, 6.748], [6.355, 4.455, 5.385], [4.367, 0.51, 7.162], [9.196, 1.654, 17.718], [9.932, 2.279, 12.365], [6.392, 6.458, 9.136], [2.219, 2.569, 6.911], [7.271, 3.165, 5.799], [0.342, 2.375, 9.188], [5.759, 7.903, 8.867], [9.401, 7.14, 5.742], [5.075, 1.674, 8.065], [0.882, 8.633, 14.256], [9.326, 10.136, 23.417], [6.606, 6.369, 17.47], [9.638, 3.614, 19.323], [5.826, 8.672, 22.024], [9.049, 5.441, 19.927], [2.326, 0.895, 21.837], [2.326, 3.42, 22.026], [7.576, 0.929, 23.793], [2.916, 1.851, 16.078], [0.746, 1.9, 20.245], [9.331, 6.305, 18.203], [7.575, 7.554, 22.314], [4.074, 6.18, 23.785], [3.364, 10.367, 15.973], [1.177, 5.528, 16.49], [2.326, 10.137, 23.418], [4.077, 8.988, 23.845], [9.324, 0.89, 21.834], [5.953, 6.576, 19.29], [2.338, 8.983, 18.716], [0.082, 10.054, 19.484], [4.366, 2.486, 14.75], [7.761, 7.374, 20.127], [5.871, 10.405, 19.76], [4.076, 0.93, 23.789], [2.326, 8.67, 22.026], [4.779, 4.704, 18.705], [5.826, 6.146, 21.832], [2.999, 3.677, 18.788], [4.076, 2.305, 22.318], [9.326, 3.415, 22.029], [5.826, 4.889, 23.414], [7.573, 3.74, 23.844], [4.074, 7.556, 22.315], [9.4, 1.204, 19.762], [7.575, 8.988, 23.84], [2.188, 7.051, 19.385], [3.981, 10.417, 20.102], [0.577, 3.737, 23.844], [7.152, 4.882, 19.896], [5.827, 10.138, 23.417], [9.327, 8.667, 22.026], [0.573, 6.178, 23.794], [9.25, 8.533, 19.05], [2.526, 1.695, 18.164], [9.329, 6.139, 21.833], [2.104, 0.32, 19.669], [2.32, 6.144, 21.835], [4.076, 3.739, 23.843], [1.643, 5.084, 18.955], [8.253, 5.678, 16.445], [0.575, 7.55, 22.319], [2.482, 6.861, 17.314], [6.063, 3.189, 19.34], [2.925, 3.91, 16.748], [0.576, 8.986, 23.845], [7.575, 6.181, 23.785], [4.068, 7.129, 20.087], [2.325, 4.888, 23.417], [7.575, 2.302, 22.319], [0.314, 7.369, 20.147], [5.957, 1.342, 18.34], [0.576, 2.302, 22.318], [5.826, 3.422, 22.023], [9.159, 0.316, 15.175], [1.992, 5.476, 14.685], [7.996, 10.102, 19.522], [5.828, 0.896, 21.836], [9.326, 4.887, 23.417], [0.574, 0.927, 23.789], [4.241, 2.685, 20.152], [9.387, 8.684, 15.007], [1.045, 6.765, 12.857], [4.884, 10.271, 13.186], [4.781, 5.374, 12.872], [6.488, 9.253, 15.539], [7.689, 5.485, 13.214], [7.801, 3.882, 17.469], [7.564, 2.151, 20.263], [2.718, 9.886, 13.662], [9.69, 2.326, 14.825], [5.659, 8.741, 18.631], [3.963, 8.646, 17.138], [8.928, 8.906, 17.189], [7.421, 6.908, 14.928], [4.212, 5.107, 14.94], [7.334, 9.697, 11.826], [10.122, 6.568, 15.778], [9.854, 4.986, 12.398], [1.326, 1.808, 15.063], [7.522, 0.28, 16.698], [10.369, 3.85, 16.747]]}, "structure_after_r2SCAN": {"cell_angstrom": [10.5, 10.5, 29.0], "elements": "O Si O O O O O O O O O O O Si Si Si O O Si Si O O O O Si Si O Si Si O Si O Si O O O O Si O Si Si O O O Si O O O O O Si O O O O O O O Si O Si O Si O O Si Si Si Si O O O O Hf O O O Hf O O O Hf O O Hf O O Hf Hf O O Hf O O O O Hf O O O O Hf Hf O Hf O Hf Hf O Hf O O O Hf O O Hf O O Hf O O O Hf Hf O Hf O O O O Hf Hf O O Hf O O O O O Hf O O Gd Th O O O Gd O O Th Gd O Gd O O Gd O O O O Gd O", "tags": "100110001110111100110010000011100110110001111101011010011110000111001100121121222111221122211111122121222221211212221121221121112212211221112221111111111111111111111", "positions_angstrom": [[9.222, 7.702, 12.625], [8.002, 7.991, 6.041], [7.133, 3.147, 7.412], [7.976, 6.481, 9.448], [10.466, 3.597, 10.115], [8.863, 3.274, 5.504], [6.727, 7.056, 5.654], [1.797, 2.548, 8.491], [1.155, 6.758, 10.619], [0.222, 1.012, 10.06], [3.288, 7.916, 9.712], [3.029, 1.208, 6.577], [3.139, 8.052, 12.516], [6.34, 2.611, 14.207], [9.575, 3.274, 17.699], [6.359, 7.907, 14.76], [7.755, 9.486, 5.379], [6.931, 1.698, 5.155], [4.654, 5.078, 11.393], [5.966, 9.335, 12.193], [6.109, 5.636, 7.787], [7.339, 0.576, 7.515], [6.996, 1.985, 9.876], [2.779, 5.827, 8.392], [5.842, 5.8, 6.2], [6.678, 1.872, 8.282], [9.803, 2.257, 7.96], [6.895, 0.259, 5.957], [4.577, 8.79, 9.383], [5.037, 7.186, 15.367], [9.724, 3.661, 11.532], [10.271, 7.116, 8.172], [10.006, 3.238, 6.641], [5.311, 3.606, 11.094], [1.863, 0.832, 12.144], [5.298, 10.439, 5.959], [8.867, 4.546, 14.786], [6.698, 2.797, 11.262], [10.113, 4.796, 7.087], [2.876, 5.554, 6.793], [8.895, 7.682, 8.83], [7.447, 1.968, 15.168], [8.059, 3.784, 11.434], [5.152, 9.402, 10.768], [8.968, 8.961, 11.622], [10.049, 10.067, 12.135], [8.03, 8.326, 7.625], [3.193, 5.33, 10.754], [1.516, 6.285, 6.208], [6.424, 4.239, 14.041], [0.364, 0.87, 11.666], [4.183, 9.732, 8.124], [6.605, 2.01, 12.665], [0.881, 2.665, 5.992], [4.234, 6.1, 6.069], [9.201, 8.693, 10.04], [6.241, 7.936, 13.104], [5.759, 5.993, 10.587], [2.51, 6.509, 9.82], [3.01, 3.944, 6.599], [10.464, 6.344, 6.748], [6.355, 4.455, 5.385], [4.367, 0.51, 7.162], [9.569, 1.657, 17.59], [10.07, 2.227, 12.33], [6.375, 6.447, 9.156], [2.219, 2.569, 6.911], [7.271, 3.165, 5.799], [0.355, 2.337, 9.167], [5.785, 7.894, 8.82], [9.401, 7.14, 5.742], [5.075, 1.674, 8.065], [1.271, 8.515, 14.163], [9.8, 10.16, 23.282], [7.038, 6.399, 17.431], [10.014, 3.597, 19.215], [6.3, 8.696, 21.889], [9.507, 5.446, 19.828], [2.8, 0.919, 21.702], [2.801, 3.444, 21.89], [8.051, 0.953, 23.658], [3.238, 1.821, 16.043], [1.196, 1.915, 20.128], [9.828, 6.289, 18.112], [8.05, 7.578, 22.178], [4.549, 6.204, 23.65], [3.625, 10.357, 15.866], [1.486, 5.538, 16.543], [2.801, 10.161, 23.283], [4.552, 9.012, 23.71], [9.798, 0.913, 21.699], [6.424, 6.661, 19.231], [2.788, 8.975, 18.672], [0.524, 10.085, 19.301], [4.799, 2.467, 14.857], [8.258, 7.384, 20.022], [6.338, 10.5, 19.672], [4.551, 0.954, 23.654], [2.801, 8.694, 21.891], [5.186, 4.661, 18.502], [6.301, 6.17, 21.697], [3.424, 3.65, 18.743], [4.55, 2.329, 22.183], [9.8, 3.439, 21.894], [6.301, 4.913, 23.279], [8.047, 3.763, 23.709], [4.549, 7.58, 22.18], [9.846, 1.212, 19.631], [8.049, 9.012, 23.705], [2.643, 7.048, 19.302], [4.449, 10.424, 19.985], [1.052, 3.76, 23.709], [7.603, 4.916, 19.797], [6.301, 10.162, 23.282], [9.802, 8.691, 21.891], [1.048, 6.202, 23.659], [9.696, 8.563, 18.934], [2.987, 1.655, 18.105], [9.804, 6.163, 21.698], [2.566, 0.301, 19.579], [2.795, 6.168, 21.7], [4.551, 3.763, 23.708], [2.07, 5.07, 18.927], [8.654, 5.738, 16.373], [1.05, 7.574, 22.184], [2.846, 6.865, 17.264], [6.556, 3.259, 19.11], [3.184, 3.857, 16.732], [1.051, 9.01, 23.71], [8.05, 6.204, 23.65], [4.531, 7.124, 19.98], [2.8, 4.912, 23.282], [8.049, 2.326, 22.184], [0.774, 7.411, 20.038], [6.4, 1.361, 18.189], [1.051, 2.326, 22.183], [6.3, 3.446, 21.888], [9.477, 0.279, 15.062], [2.283, 5.418, 14.771], [8.456, 10.115, 19.428], [6.303, 0.92, 21.701], [9.801, 4.911, 23.282], [1.048, 0.951, 23.654], [4.739, 2.696, 20.04], [9.765, 8.649, 14.865], [1.582, 6.623, 12.851], [5.12, 10.26, 13.173], [4.369, 5.427, 12.922], [6.521, 9.269, 15.596], [8.062, 5.645, 13.106], [8.086, 3.868, 17.443], [7.982, 2.142, 20.13], [2.928, 9.936, 13.558], [9.954, 2.344, 14.764], [6.167, 8.778, 18.622], [4.421, 8.685, 17.051], [9.274, 8.89, 17.088], [7.763, 7.026, 14.933], [4.506, 5.01, 15.031], [7.516, 9.664, 11.796], [10.475, 6.56, 15.695], [10.142, 4.914, 12.415], [1.662, 1.789, 14.997], [7.848, 0.256, 16.594], [10.616, 3.914, 16.644]]}, "run_times": ["melt and quench of 2 cells with the learned potential PET-MAD, 64 runs (165 atoms): 2,091 to 6,829 s each on 4 vCPUs (AMD EPYC, Intel Xeon).", "r²SCAN relaxation in VASP, 128 runs (165 atoms): 1,042 to 4,880 s each on 16 vCPUs (AMD EPYC, Intel Xeon).", "HSE06 single point in VASP, 4 runs (165 atoms): 1,781 to 2,546 s each on 16 vCPUs (AMD EPYC)."]}